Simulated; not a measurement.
{"formula": "Ba2YWO6", "space_group": "P4_2/m", "property": "phonon spectrum", "method": {"name": "harmonic phonons by finite displacements in r²SCAN+U", "program": "The DFT code for the forces and phonopy 4.13 for the interpolation, with our own scripts for the force constants and sums", "known_error": "In our tests of r²SCAN on magnetic insulators, mostly with a U, the highest optical frequency at Γ, without any longitudinal shift, was typically 1% from the measured one and at worst 35% (17 crystals), and the entropy, which lacks the spins' part, up to 22% too low (4)."}, "notes": ["The force constants are from frozen waves at 8 distinct wavevectors, on a superlattice that is at least 11 Å across.", "Its magnetic state has less symmetry than its space group, as has any distortion that comes with it, which can split modes, and where it makes two kinds of one named point, the softer is listed.", "The LO–TO splitting is from Born charges and ε∞ found by perturbation theory with PBEsol+U, on the crystal as relaxed in PBEsol+U, with a U of 6.2 eV on W, so the longitudinal modes and the highest frequency are less sure than the rest.", "The sums over the modes are given whether or not the crystal survives to each temperature, and leave out anharmonicity, thermal expansion and the spins' part.", "An instability between the calculated wavevectors could be missed, as could a weak one to a uniform strain.", "The Debye temperature is that of a Debye spectrum with the same mean frequency, and can lie far from the usual one, which rests on the sound waves.", "The dispersion's lines are in the reciprocal axes of the conventional cell, and run from Γ up to the wave that doubles the primitive cell. A point with * is interpolated, which is least sure for the lowest branches, and can make a real mode imaginary. At ζ = 0 the longitudinal modes have their shift for that direction. The moments make some equivalent directions unlike. Each line is only one of those, and its indices don't say which.", "The values leave out spin–orbit coupling.", "The remaining notes are on the crystal's structure and ground state.", "The crystal's structure is within 0.1 Å of space group I4/m.", "The gap in r²SCAN+U may be too narrow, but a U on Mo or W can also open a gap in a crystal that is really a metal.", "The magnetic orders were compared without spin–orbit coupling, which is strong on W, and can change which is lowest.", "r²SCAN+U can choose the wrong magnetic order, or give one to a crystal that really has none.", "A U can give moments to a compound with one d electron that really has none, as it does the metal SrVO₃, and VO₂, whose ions really pair.", "With a U, an order of the d orbitals can distort a crystal far more than it really does."], "caution": "Some of these results are doubtful; see the notes after them.", "structure": {"cell": {"a": 5.934, "c": 8.49}, "sites": [["Ba", "2e", 0, 0, 0.25], ["Ba", "2f", 0.5, 0.5, 0.25], ["Y", "2c", 0, 0.5, 0], ["W", "2d", 0, 0.5, 0.5], ["O", "4i", 0, 0.5, 0.2625], ["O", "4j", 0.2436, 0.2203, 0], ["O", "4j", 0.2885, 0.7533, 0]], "relaxed_in": "r²SCAN+U (U = 3 eV on W)", "starting_structure": "a calculated one from the Materials Project"}, "values": {"has_imaginary_modes": false, "highest_frequency_cm-1": 813, "optical_frequencies_at_gamma_cm-1": [43, 43, 73, 75, 75, 77, 79, 79, 81, 99, 99, 100, 100, 103, 103, 105, 111, 127, 142, 189, 189, 202, 206, 207, 212, 212, 222, 222, 232, 238, 245, 245, 259, 261, 261, 279, 279, 295, 322, 322, 332, 332, 340, 373, 417, 516, 526, 542, 542, 554, 554, 582, 589, 612, 698, 788, 813], "frequencies_at_zone_boundary_cm-1": {"Z": [46, 46, 53, 53, 71, 71, 88, 88, 90, 90, 94, 94, 100, 100, 106, 106, 109, 109, 126, 126, 135, 135, 155, 155, 197, 197, 210, 210, 216, 216, 227, 227, 245, 245, 256, 256, 264, 264, 278, 278, 325, 325, 332, 332, 359, 359, 401, 401, 542, 542, 553, 553, 563, 563, 597, 597, 683, 683, 801, 801], "M": [67, 74, 75, 75, 77, 77, 83, 84, 84, 85, 96, 96, 96, 101, 103, 103, 121, 122, 131, 131, 193, 199, 203, 205, 205, 210, 210, 215, 215, 216, 246, 247, 255, 255, 264, 264, 271, 273, 292, 292, 321, 324, 334, 334, 367, 368, 410, 414, 518, 518, 535, 536, 550, 556, 598, 598, 724, 724, 783, 783], "X": [68, 69, 71, 73, 79, 80, 81, 86, 90, 90, 97, 99, 109, 114, 129, 130, 134, 134, 136, 139, 145, 146, 151, 155, 198, 202, 212, 216, 227, 227, 228, 231, 243, 248, 271, 274, 275, 276, 299, 299, 304, 308, 320, 322, 378, 378, 391, 394, 519, 519, 560, 560, 577, 581, 600, 600, 735, 736, 776, 778], "A": [75, 75, 77, 77, 79, 79, 83, 83, 94, 94, 100, 100, 107, 107, 115, 115, 140, 140, 146, 146, 152, 152, 200, 200, 202, 202, 207, 207, 217, 217, 242, 242, 276, 276, 279, 279, 292, 292, 292, 292, 295, 295, 323, 323, 393, 393, 397, 397, 535, 535, 551, 551, 557, 557, 591, 591, 727, 727, 781, 781], "R": [75, 77, 78, 78, 81, 81, 81, 83, 84, 86, 86, 87, 127, 128, 129, 132, 133, 135, 136, 141, 151, 151, 160, 162, 195, 203, 208, 211, 218, 220, 231, 232, 250, 255, 261, 262, 281, 291, 299, 303, 303, 305, 318, 322, 369, 371, 394, 395, 547, 547, 560, 560, 573, 575, 601, 602, 736, 737, 775, 776]}, "dispersion_cm-1": {"(ζ, 0, 0)": {"ζ = 0": [0, 0, 0, 43, 43, 73, 75, 75, 77, 79, 79, 81, 99, 99, 100, 101, 103, 105, 111, 125, 127, 142, 189, 199, 202, 207, 212, 212, 221, 222, 223, 232, 238, 245, 258, 259, 261, 261, 279, 295, 322, 322, 331, 332, 340, 373, 379, 417, 517, 526, 542, 544, 554, 582, 589, 611, 695, 698, 788, 813], "ζ = 1/4*": [38, 49, 74, 75, 77, 78, 79, 80, 82, 86, 88, 96, 97, 98, 102, 112, 112, 117, 123, 126, 132, 145, 181, 186, 196, 201, 206, 223, 224, 231, 234, 239, 242, 247, 251, 261, 267, 274, 280, 294, 317, 319, 322, 337, 343, 383, 387, 405, 517, 524, 550, 554, 564, 583, 589, 610, 710, 713, 781, 804], "ζ = 1/2": [68, 69, 71, 73, 79, 80, 81, 86, 90, 90, 97, 99, 109, 114, 129, 130, 134, 134, 136, 139, 145, 146, 151, 155, 198, 202, 212, 216, 227, 227, 228, 231, 243, 248, 271, 274, 275, 276, 299, 299, 304, 308, 320, 322, 378, 378, 391, 394, 519, 519, 560, 560, 577, 581, 600, 600, 735, 736, 776, 778]}, "(ζ, ζ, 0)": {"ζ = 0": [0, 0, 0, 43, 43, 73, 75, 75, 77, 79, 79, 81, 99, 99, 100, 101, 103, 105, 111, 125, 127, 142, 189, 199, 202, 207, 212, 212, 221, 222, 223, 232, 238, 245, 258, 259, 261, 261, 279, 295, 322, 322, 331, 332, 340, 373, 379, 417, 517, 526, 542, 544, 554, 582, 589, 611, 695, 698, 788, 813], "ζ = 1/4*": [49, 50, 70, 75, 79, 79, 81, 89, 90, 92, 94, 99, 100, 104, 110, 114, 115, 130, 138, 138, 146, 150, 153, 193, 200, 210, 213, 215, 222, 228, 235, 241, 242, 249, 257, 262, 268, 277, 281, 303, 309, 313, 332, 336, 345, 393, 396, 396, 517, 522, 536, 551, 563, 571, 583, 602, 709, 728, 771, 795], "ζ = 1/2": [67, 74, 75, 75, 77, 77, 83, 84, 84, 85, 96, 96, 96, 101, 103, 103, 121, 122, 131, 131, 193, 199, 203, 205, 205, 210, 210, 215, 215, 216, 246, 247, 255, 255, 264, 264, 271, 273, 292, 292, 321, 324, 334, 334, 367, 368, 410, 414, 518, 518, 535, 536, 550, 556, 598, 598, 724, 724, 783, 783]}, "(0, 0, ζ)": {"ζ = 0": [0, 0, 0, 43, 43, 73, 75, 75, 77, 79, 79, 81, 99, 99, 100, 100, 103, 103, 105, 127, 133, 142, 189, 189, 202, 206, 207, 212, 212, 222, 222, 238, 245, 245, 250, 261, 261, 269, 279, 279, 322, 322, 332, 332, 340, 373, 384, 417, 517, 542, 542, 554, 554, 582, 589, 611, 661, 698, 788, 813], "ζ = 1/4*": [26, 26, 57, 67, 67, 73, 77, 77, 78, 83, 83, 86, 96, 96, 100, 100, 102, 105, 105, 131, 140, 146, 174, 174, 198, 198, 198, 215, 215, 226, 226, 238, 244, 244, 244, 263, 263, 266, 278, 279, 323, 323, 332, 332, 346, 369, 389, 412, 534, 542, 542, 553, 554, 578, 591, 607, 668, 694, 792, 810], "ζ = 1/2": [46, 46, 53, 53, 71, 71, 88, 88, 90, 90, 94, 94, 100, 100, 106, 106, 109, 109, 126, 126, 135, 135, 155, 155, 197, 197, 210, 210, 216, 216, 227, 227, 245, 245, 256, 256, 264, 264, 278, 278, 325, 325, 332, 332, 359, 359, 401, 401, 542, 542, 553, 553, 563, 563, 597, 597, 683, 683, 801, 801]}}, "density_of_states": {"bin_width_cm-1": 50, "percent_of_modes": [1, 20, 15, 6, 14, 11, 7, 6, 1, 0, 5, 8, 1, 0, 3, 3, 0]}, "mean_frequency_cm-1": 280, "mean_frequency_by_element_cm-1": {"Ba": 93, "Y": 211, "W": 187, "O": 369}, "debye_temperature_of_the_mean_frequency_K": 537, "widest_gap_cm-1": 99, "branch_groups": [{"branches": 48, "range_cm-1": [0, 417], "kinetic_energy_percent": {"O": 51, "Ba": 25, "Y": 12, "W": 12}}, {"branches": 8, "range_cm-1": [516, 612], "kinetic_energy_percent": {"O": 98}}, {"branches": 2, "range_cm-1": [661, 738], "kinetic_energy_percent": {"O": 96}}, {"branches": 2, "range_cm-1": [769, 813], "kinetic_energy_percent": {"O": 99}}], "zero_point_energy_meV_per_atom": 52.1, "vibrational_free_energy_meV_per_atom": {"50 K": 52, "100 K": 49, "200 K": 35, "298 K": 12, "600 K": -97, "1000 K": -298}, "vibrational_entropy_J_per_K_mol_atoms": {"50 K": 2.6, "100 K": 8.3, "200 K": 18.5, "298 K": 26.2, "600 K": 41.9, "1000 K": 54.2}, "isochoric_heat_capacity_J_per_K_mol_atoms": {"50 K": 5.3, "100 K": 11.4, "200 K": 17.8, "298 K": 20.8, "600 K": 23.7, "1000 K": 24.5}, "isochoric_specific_heat_at_298_K_J_per_g_K": 0.323, "mean_on_site_force_constant_N_per_m": {"Ba": 85, "Y": 264, "W": 526, "O": 167}, "rms_displacement_along_one_axis_at_298_K_Å": {"Ba": 0.089, "Y": 0.06, "W": 0.053, "O": 0.103}, "rms_displacement_along_one_axis_at_0_K_Å": {"Ba": 0.038, "Y": 0.033, "W": 0.026, "O": 0.064}, "rms_displacement_by_axis_at_298_K_Å": {"Ba": {"c": 0.088, "perpendicular to c": 0.089}, "Y": {"c": 0.06, "perpendicular to c": 0.06}, "W": {"c": 0.053, "perpendicular to c": 0.053}, "O": {"c": 0.103, "perpendicular to c": 0.103}}}, "ground_state": {"method": "r²SCAN+U", "program": "dft", "energy_above_hull_meV_per_atom": 0, "magnetic_order": "ferromagnetic", "kind_of_order_is_decided_in_this_method": false}, "notes_on_the_results": {"notes": ["The optical frequencies at Γ are without the shift of the longitudinal modes, which takes none above the highest.", "The zone's boundary is listed only where a wave doubles the cell. The softest mode there has 60% of its kinetic energy on Ba, 19% on W, 10% on O and 10% on Y, and moves the atoms mostly perpendicular to c.", "The forces are those of its calculated ferromagnetic order at 0 K.", "Its d or f orbitals are ordered, and how its modes split depends on which of their states the search found.", "The remaining notes are on the crystal's structure and ground state.", "The crystal's relaxation began in space group Pn-3 with 40 atoms in the primitive cell, and didn't keep that symmetry.", "The lowest calculated mixture of competing phases rests on the fitted energy of W, with which that metal's compounds are usually off by 0.1 eV for each of its atoms, and seldom by over 0.3. Alloys and other metal-rich compounds of W are left out in r²SCAN+U, and one of them might lower the mixture.", "The magnetic order is undecided, since the lowest states are too close to rank with confidence.", "The gap depends on the order: in r²SCAN+U and on the same k-points, another state, with opposed spins and no net moment, has a gap that is 0.21 eV wider."]}, "run_times": {"this_property": ["r²SCAN+U single point, 173 runs (spin-polarised): from 2.5 min (40 atoms, 96 k-points) to 19 min (80 atoms, 48 k-points) on 16 vCPUs, summing to 25 h.", "PBEsol+U single point, 3 runs (spin-polarised): from 31 s (20 atoms, 150 k-points) to 67 s (40 atoms, 3×3×3 k-mesh) on 4 vCPUs (Intel Xeon 6975P-C), summing to 2.4 min.", "PBEsol+U search for the lowest filling of the orbitals (40 atoms, 4 k-points, spin-polarised, light settings): 11 min on 4 vCPUs (Intel Xeon 6975P-C).", "PBEsol+U relaxation (40 atoms, 3×3×3 k-mesh, spin-polarised, 10 steps): 5.6 min on 4 vCPUs (Intel Xeon Platinum 8488C).", "PBEsol+U relaxation (40 atoms, 96 k-points, spin-polarised, 2 steps): 32 s on 16 vCPUs (Intel Xeon 6975P-C).", "PBEsol+U single point with band energies, 2 runs (20 atoms, 150 k-points, spin-polarised): 51 s (bands at 54 k-points) and 57 s (bands at 21 k-points) on 4 vCPUs (Intel Xeon).", "PBEsol+U DFPT permittivity and Born charges with their ground state (20 atoms, 72 k-points, further k-points of its own for the field's response, spin-polarised): 80 s on 16 vCPUs (AMD EPYC).", "phonopy, phonon spectrum and thermal properties from given force constants (20 atoms): 4 s on 4 vCPUs (AMD EPYC).", "phonopy, phonon density of states from given force constants (20 atoms): 2 s on 4 vCPUs (AMD EPYC).", "phonopy, phonon dispersion from given force constants (20 atoms): 2 s on 4 vCPUs (AMD EPYC).", "Together these used 396 vCPU-hours."]}}